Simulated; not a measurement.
{"formula": "CdH2SeBr2", "space_group": "Cmc2_1", "property": "band gap", "method": {"name": "HSE06, without phonons or spin–orbit coupling, but for the values that name the coupling", "program": "dft", "known_error": "In our tests on 150 semiconductors to which it gave 1 to 4 eV, HSE06 missed the measured gap by 0.3 eV on average, and was up to about 1 eV too narrow in ionic ones."}, "notes": ["HSE06's band edges were sought on its k-mesh, at points where the ground state's bands lie at or near their edges, and where its own levels pointed to a narrower gap. So a place that symmetry doesn't fix is usually taken from those bands, and is only rough.", "Coordinates of k are in the reciprocal axes of the conventional cell."], "structure": {"cell": {"a": 10.948, "b": 7.44, "c": 6.642}, "sites": [["Cd", "4a", 0, 0.098, 0], ["H", "8b", 0.0964, 0.3128, 0.3813], ["Se", "4a", 0, 0.3881, 0.25], ["Br", "8b", 0.1656, 0.1218, 0.6973]], "relaxed_in": "r²SCAN+rVV10", "starting_structure": "a calculated one from the Alexandria database"}, "values": {"band_gap_eV": 3.93, "gap_type": "indirect", "valence_top_at": "near k = (0, 0.57, 0)", "conduction_bottom_at": "Γ", "least_direct_gap_eV": 4.02, "least_direct_gap_at": "Γ", "band_gap_with_spin_orbit_eV": 3.9}, "ground_state": {"method": "r²SCAN+rVV10", "program": "dft", "energy_above_hull_meV_per_atom": 35, "band_gap_eV": 3.3, "magnetic_order": "none"}, "notes_on_the_results": {"notes": ["The gap with spin–orbit coupling is HSE06's, less the 0.03 eV that the coupling takes from the gap in r²SCAN on this structure."]}, "run_times": {"this_property": ["HSE06 single point with band energies (12 atoms, 3×3×3 k-mesh, bands at 6 k-points): 16 s on 16 vCPUs (Intel Xeon).", "r²SCAN single point, 2 runs (12 atoms): 10 s (36 k-points) and 23 s (150 k-points) on 4 vCPUs (Intel Xeon).", "r²SCAN single point with band energies, 3 runs (12 atoms, 36 k-points): from 12 s (bands at 7 k-points) to 24 s (bands at 57 k-points) on 4 vCPUs (Intel Xeon), summing to 49 s.", "r²SCAN+SOC single point with band energies (12 atoms, 36 k-points, with a search for the band edges over many further k-points): 26 s on 16 vCPUs (AMD EPYC).", "Together these used 17 vCPU-minutes.", "Of these, the runs added for a study of the band edges with spin–orbit coupling (methods run: r²SCAN, r²SCAN+SOC) used 12 vCPU-minutes.", "A calculation may also rest on runs that weren't added for it."]}}